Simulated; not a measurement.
{"formula": "KLi2UCl6", "space_group": "C2/c", "property": "magnetic ground state among collinear orders", "method": {"name": "r²SCAN+U (U = 1 eV on uranium)", "program": "dft", "known_error": "On oxides and halides of Ce and uranium we have tested it on only two measured magnets, which are too few to give its error."}, "notes": ["The moments are spins alone, and a site's is that within a sphere whose radius is about 0.4 of its atom's shortest bond.", "The values with spin–orbit coupling rest on a further run, with no atom moved and the spins started along c. All the others leave it out. A small change in an actinide's spin doesn't show that the coupling matters little.", "The moments on uranium are the spins alone, without the orbital moment, which opposes the spin and is usually as large or larger. The real moments on uranium, and their order, may be quite different, or they may vanish.", "This is the lowest state found from ten collinear starts.", "In our tests on UO₂, CeO₂ and CeF₃, the gap in r²SCAN+U was about 1 to 3 eV too narrow (against the measured gaps in Chen and Kaltsoyannis, J. Phys. Chem. C 126, 11426, 2022; Lukens et al., Chemical Science, 2023; and Itoh et al., Journal of Luminescence, 2009).", "With spin–orbit coupling a gap in r²SCAN+U is usually too narrow, so it needn't be nearer the real one than the gap without."], "caution": "Some of these results are doubtful; see the notes after them.", "structure": {"cell": {"a": 14.06, "b": 12.431, "c": 7.858, "beta": 114.87}, "sites": [["K", "4e", 0, 0.0939, 0.25], ["Li", "8f", 0.2017, 0.4292, 0.1403], ["U", "4e", 0, 0.7229, 0.25], ["Cl", "8f", 0.1035, 0.2768, 0.1346], ["Cl", "8f", 0.1164, 0.1081, 0.6926], ["Cl", "8f", 0.1529, 0.4336, 0.8047]], "relaxed_in": "r²SCAN+U (U = 1 eV on uranium)", "starting_structure": "a calculated one from the Alexandria database"}, "values": {"magnetic_order": "ferromagnetic", "kind_of_order_is_decided_in_this_method": false, "net_moment_μB_per_formula_unit": 3.0, "magnetisation_T": 0.11, "site_moments_μB": {"U": 2.71}, "with_spin_orbit": {"sizes_of_spin_moments_μB": {"U": 2.61}, "net_spin_moment_μB_per_formula_unit": 2.9}, "without_it_on_the_same_k_points": {"sizes_of_spin_moments_μB": {"U": 2.71}, "net_spin_moment_μB_per_formula_unit": 3.0}}, "ground_state": {"method": "r²SCAN+U", "program": "dft", "energy_above_hull_meV_per_atom": 68}, "notes_on_the_results": {"notes": ["The lowest orders that were compared lie within 1 meV per magnetic atom of each other, so in this method the crystal would order only below about 10 K, if at all, unless other pairs of spins couple more strongly.", "The magnetic order is undecided, since the lowest states are too close to rank with confidence. One of them has opposed spins and no net moment, and the values are for another.", "The electrons with a U may settle in several states, and this is the lowest that a search found in this cell."]}}